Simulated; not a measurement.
{"formula": "Sr3Ni2Cu2Sb4", "space_group": "P-3m1", "property": "orbital make-up of the electronic states", "method": {"name": "r²SCAN+rVV10, with Löwdin's projections of the states", "program": "our DFT code", "known_error": "In our tests on 61 crystals, our DFT code and VASP agreed within 0.05 eV on a centre and 1 point on a share nine times in ten, but another choice of orbitals often changes a share by 10 to 60% of itself, and typically moves a centre by 0.1 eV, or by 0.3 for an early metal's d and 0.7 for a metal's p."}, "notes": ["Our DFT code projects the states on free atoms' orbitals, made orthogonal by Löwdin's method, and our own script averages over energy, so counts and shares are approximate.", "A shell's centre is the mean energy of the middle 80% of its filled states, over all its element's atoms, and its marks are the means around their 10% and 90% points. Its count includes its share of the bonds, so a formally empty shell has one too.", "Energies are from the Fermi level, and states are counted down to −12 eV, or −17 for Sb 5s and Sb 5p. A shell may have gaps between its marks, so its centre is a mean and needn't be a level. Weight in a distant band can pull a mark far out, and the centre too.", "Densities of states are of both spins, and are converged to about 5%, except beside narrow peaks and in dips. Those at the Fermi level are averaged over about 0.1 eV, so beside a steep edge they take in its tail.", "The rest of the states lies in shells that aren't named, such as most elements' outer s, or in no orbital, as between the atoms. Most metals' empty p shells aren't projected on, so their neighbours' counts and shares take in part of that weight.", "The empty d shell of Sr is projected on for the shares, and not for the counts.", "The d shell of Sr is wide enough to take in part of the neighbours' states, so its weight at the Fermi level can be too high.", "These states are calculated without spin–orbit coupling, which would split Sb 5p."], "structure": {"cell": {"a": 4.382, "c": 16.253}, "sites": [["Sr", "1a", 0, 0, 0], ["Sr", "2c", 0, 0, 0.2787], ["Ni", "2d", "1/3", "2/3", 0.4354], ["Cu", "2d", "1/3", "2/3", 0.8585], ["Sb", "2d", "1/3", "2/3", 0.1383], ["Sb", "2d", "1/3", "2/3", 0.587]], "relaxed_in": "r²SCAN+rVV10", "starting_structure": "a calculated one from the Alexandria database"}, "values": {"filled_shells": {"Ni 3d": {"electrons_per_atom": 8.9, "centre_eV": -1.71, "lower_mark_eV": -3.0, "upper_mark_eV": -0.8}, "Cu 3d": {"electrons_per_atom": 9.8, "centre_eV": -3.1, "lower_mark_eV": -3.8, "upper_mark_eV": -2.1}, "Sb 5s": {"electrons_per_atom": 1.7, "centre_eV": -9.68, "lower_mark_eV": -10.4, "upper_mark_eV": -6.5}, "Sb 5p": {"electrons_per_atom": 4.3, "centre_eV": -2.84, "lower_mark_eV": -4.7, "upper_mark_eV": -0.9}}, "states_at_the_fermi_level_per_eV_per_atom": 0.49, "mean_states_per_eV_per_atom_in_ranges_from_the_fermi_level": {"−1.5 to 0 eV": 0.85, "−0.3 to 0 eV": 0.46, "0 to 0.3 eV": 0.38, "0 to 1.5 eV": 0.37}, "shares_at_the_fermi_level_percent": {"Sb 5p": 33, "Ni 3d": 33, "Sr 4d": 23, "Cu 3d": 3, "Sb 5s": 2, "the rest": 7}, "states_at_the_fermi_level_per_eV_per_atom_of_its_element": {"Sr 4d": 0.41, "Ni 3d": 0.87, "Cu 3d": 0.074, "Sb 5s": 0.021, "Sb 5p": 0.44}}, "ground_state": {"method": "r²SCAN+rVV10", "program": "our DFT code", "energy_above_hull_meV_per_atom": 86, "magnetic_order": "none"}, "notes_on_the_results": {"notes": ["Within 1.5 eV of the Fermi level the density of states, per eV and atom and averaged over about 0.1 eV, is highest (2.09) at −1.45 eV. It stays above half of that from −1.98 to −1.07 eV, which reaches beyond those 1.5 eV. Within 1.5 eV of the Fermi level it is lowest (0.32) at −0.40 eV."]}, "run_times": {"this_property": ["Our DFT code, r²SCAN+rVV10 single point with density of states, 2 runs (11 atoms, 243 k-points, 1,156-point k-mesh for the density of states): 18 to 19 s each on 16 vCPUs (AMD EPYC).", "Of these, the runs added for the analysis of the shells (methods run: r²SCAN+rVV10) used 5.1 vCPU-minutes.", "Of these, the runs added for the analysis of the Fermi level (methods run: r²SCAN+rVV10) used 4.8 vCPU-minutes.", "A calculation may also rest on runs that weren't added for it."]}}